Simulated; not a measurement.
{"formula": "CeAs2P3", "space_group": "P2_1/m", "property": "band gap", "method": {"name": "HSE06, without phonons or spin–orbit coupling", "program": "dft", "known_error": "In our tests HSE06 closed several narrow gaps, of up to 0.3 eV, and an optical one of 0.75 eV. A zero can also be false where the real crystal has a lower symmetry."}, "notes": ["The run keeps the crystal's symmetry, so it could miss a gap that needs orbitals or charges to order.", "The remaining notes are on the crystal's structure and ground state.", "r²SCAN leaves the 4f electron of trivalent Ce at the Fermi level, which can make an insulator a metal. A partly filled 4f shell has several states in r²SCAN, and a calculation can end in one that is up to 0.1 eV per atom above the lowest.", "r²SCAN can give a metal moments that are too large, or that the real one lacks, and can choose the wrong order."], "caution": "The crystal's structure or ground state is in some doubt; see the notes after the results.", "values": {"band_gap_eV": 0.0}, "structure": {"cell": {"a": 4.926, "b": 9.784, "c": 5.708, "beta": 107.23}, "sites": [["Ce", "2e", 0.0704, 0.25, 0.3833], ["As", "4f", 0.275, 0.551, 0.379], ["P", "2e", 0.2795, 0.25, 0.9308], ["P", "4f", 0.3823, 0.5938, 0.0194]], "relaxed_in": "r²SCAN", "starting_structure": "a calculated one, made by putting other elements into a structure from the Materials Project or the Crystallography Open Database and relaxing it with the learned potential PET-OMat"}, "ground_state": {"method": "r²SCAN", "program": "dft", "energy_above_hull_meV_per_atom": 12, "band_gap_eV": 0.0, "magnetic_order": "antiferromagnetic", "kind_of_order_is_decided_in_this_method": false}, "notes_on_the_results": {"notes": ["The bands touch, cross or nearly do, so any gap is under 0.05 eV.", "The band edges aren't followed once the gap has closed, so how far the bands overlap or have crossed is unknown.", "The remaining notes are on the crystal's structure and ground state.", "The magnetic order is undecided, since the lowest states are too close to rank with confidence.", "The ground state's bands, in r²SCAN, touch or overlap only slightly, and that functional can close a real gap."]}, "run_times": {"this_property": ["HSE06 single point with band energies, 2 runs (24 atoms, 45 k-points, bands at 12 k-points, spin-polarised): 38 to 58 min each on 32 vCPUs (Intel Xeon).", "PBEsol+U single point, 2 runs (24 atoms, 6 k-points, spin-polarised): 45 to 85 s each on 4 vCPUs (Intel Xeon).", "PBEsol+U search for the lowest filling of the orbitals (24 atoms, 6 k-points, spin-polarised, light settings): 85 s on 4 vCPUs (Intel Xeon).", "Together these used 52 vCPU-hours."]}}